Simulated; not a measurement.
{"formula": "Ag2AlBSe4", "space_group": "I-4", "property": "Seebeck coefficient against doping and temperature", "of": {"carriers": "electrons"}, "method": {"name": "Boltzmann equation at a constant relaxation time, on HSE06's bands with spin–orbit coupling, as our own script fitted them to its levels and r²SCAN's", "program": "The DFT code and BoltzTraP2 26.3.1"}, "notes": ["BoltzTraP2 interpolated the bands from 356 k-points that symmetry leaves distinct, and misses further points near the edges by about 2 meV.", "Each mass is that of one parabolic band with as many electrons and the same conductivity or Seebeck coefficient.", "The values without an axis are for grains of all orientations side by side.", "While one sign of carrier conducts, the coefficient depends on how the relaxation time changes with energy, and not on its length. The second set of values has scattering in proportion to the density of states, which in doped crystals missed measurements by more, nearly always falling short, and sometimes had the wrong sign.", "The highest power factor is sought among the dopings of 10¹⁷ to 10²¹ per cm³ that give the coefficient the carriers' own sign, and leave the Fermi level within 0.5 eV of the gap.", "Doping only moves the Fermi level in the static crystal's bands, which is crude at 10²¹ per cm³. Phonon drag and polarons are left out, and whether the crystal can be so doped or so heated isn't calculated.", "The remaining notes are on the crystal's structure and ground state.", "r²SCAN puts Cu's and Ag's filled d levels too high, so such a compound's gap is typically 0.6 to 1.1 eV too narrow, and can close."], "caution": "Some of these results are doubtful; see the notes after them.", "structure": {"cell": {"a": 5.87, "c": 10.145}, "sites": [["Ag", "2a", 0, 0, 0], ["Ag", "2c", 0, 0.5, 0.25], ["Al", "2b", 0, 0, 0.5], ["B", "2d", 0, 0.5, 0.75], ["Se", "8g", 0.191, 0.2773, 0.635]], "relaxed_in": "r²SCAN", "starting_structure": "a calculated one from the Alexandria database"}, "values": {"net_doping_per_cm3": [1e+18, 1e+19, 1e+20, 1e+21], "seebeck_coefficient_microvolt_per_K": {"300 K": [-262, -99, -26, null], "600 K": [-353, -170, -52, null], "900 K": [-410, -220, -81, null]}, "seebeck_coefficient_with_scattering_by_density_of_states_microvolt_per_K": {"300 K": [-214, -63, -7, null], "600 K": [-298, -120, -15, null], "900 K": [-350, -163, -25, null]}, "seebeck_coefficient_by_axis_microvolt_per_K": {"a": {"300 K": [-263, -100, -26, null], "600 K": [-354, -171, -52, null], "900 K": [-410, -221, -81, null]}, "c": {"300 K": [-261, -99, -26, null], "600 K": [-352, -169, -52, null], "900 K": [-408, -219, -81, null]}}, "conductivity_over_relaxation_time_1e18_per_ohm_m_s": {"300 K": [0.17, 1.6, 12, null], "600 K": [0.15, 1.5, 12, null], "900 K": [0.14, 1.4, 11, null]}, "conductivity_over_relaxation_time_by_axis_1e18_per_ohm_m_s": {"a": {"300 K": [0.16, 1.5, 12, null], "600 K": [0.15, 1.5, 12, null], "900 K": [0.14, 1.4, 11, null]}, "c": {"300 K": [0.17, 1.6, 12, null], "600 K": [0.16, 1.5, 11, null], "900 K": [0.14, 1.4, 11, null]}}, "fermi_level_above_the_conduction_band_bottom_eV": {"300 K": [-0.01, 0.09, 0.4, null], "600 K": [-0.08, 0.07, 0.39, null], "900 K": [-0.17, 0.03, 0.37, null]}, "conductivity_mass_in_electron_masses": {"300 K": [0.17, 0.18, 0.24, null], "600 K": [0.18, 0.19, 0.24, null], "900 K": [0.2, 0.2, 0.26, null]}, "seebeck_mass_in_electron_masses": {"300 K": [0.16, 0.17, 0.18, null], "600 K": [0.17, 0.17, 0.19, null], "900 K": [0.17, 0.18, 0.2, null]}, "highest_power_factor_over_relaxation_time_1e10_W_per_m_K2_s": {"300 K": 1.6, "600 K": 4.4, "900 K": 8.0}, "doping_at_that_power_factor_per_cm3": {"300 K": 6e+18, "600 K": 2e+19, "900 K": 3e+19}, "seebeck_coefficient_at_that_power_factor_microvolt_per_K": {"300 K": -133, "600 K": -132, "900 K": -137}, "gap_of_these_bands_eV": 2.35}, "ground_state": {"method": "r²SCAN", "program": "dft", "energy_above_hull_meV_per_atom": 37, "magnetic_order": "none"}, "notes_on_the_results": {"notes": ["The bands are r²SCAN's, corrected by a fit to HSE06's own levels at 36 k-points. Near the edges the fit misses a point that is left out of it by about 2 meV, on average.", "The bands have a gap of 2.35 eV, against a gap of 1.79 eV in r²SCAN with spin–orbit coupling.", "Within 0.3 eV of their bottom, the conduction bands have minima at Γ (one valley).", "A null Seebeck coefficient at one doping is where the Fermi level would lie over 0.5 eV beyond the gap, which wasn't calculated."], "on_the_method": {"known_error": "In our only tests with gaps over 1 eV in r²SCAN, on three oxides and TiCoSb, whose gaps reach 2.2 eV, it fell short of all 14 measured coefficients, typically by a third."}}, "run_times": {"this_property": ["r²SCAN+SOC single point with band energies, 5 runs (8 atoms, 4×4×4 k-mesh): from 15 s (bands at 39 k-points) to 41 s (bands at 123 k-points) on 16 vCPUs (AMD EPYC), summing to 2.3 min.", "r²SCAN+SOC single point with band energies, 2 runs (8 atoms, 4×4×4 k-mesh): 23 s (bands at 3 k-points) and 24 s (bands at 6 k-points) on 4 vCPUs (AMD EPYC).", "Gaussian-process model of a hybrid's correction to the bands, 3 runs: 2 s each on 4 vCPUs (AMD EPYC), summing to 6 s.", "HSE06+SOC single point with band energies, 2 runs (8 atoms, 3×3×3 k-mesh, light settings): 2.3 min (bands at 12 k-points) and 2.9 min (bands at 18 k-points) on 16 vCPUs (AMD EPYC).", "BoltzTraP2, band interpolation and Boltzmann transport (8 atoms, 12 bands, 356 irreducible k-points): 20 s on 4 vCPUs (AMD EPYC).", "BoltzTraP2, band interpolation and search for valleys (8 atoms, 12 bands, 356 irreducible k-points): 15 s on 4 vCPUs (AMD EPYC).", "Together these used 2.1 vCPU-hours."]}}